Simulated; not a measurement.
{"material": "amorphous SiO₂/largely crystalline HfO₂ with an oxide layer of 50% B and 50% In", "family": "dipole layers between amorphous silica and largely crystalline hafnia", "design": {"dopant": "B", "codopant": "In", "share": 50}, "added_cations_1e14_per_cm2": {"B": 3.63, "In": 3.63}, "method": "Learned potentials made this structure. NEP89 quenched the two films, and PET-MAD relaxed them, and then, with every mass set to 25 u, melted the middle of the stack at 5000 K, held it at 3200 K for 4.5 ps, cooled it to 1400 K in 9 ps and then to 100 K, and relaxed it. r²SCAN at 500 eV (PAW, Γ point, dipole correction) then relaxed it for up to 12 steps, towards 0.12 eV/Å. Atoms tagged 0 stayed where the potentials put them, and those tagged 2 moved as one body. The undoped stacks' and crystalline oxides' values were calculated beforehand in the DFT code, with the same PAW files. A threshold shift is the vacuum step of a blank, which is the same stack with a layer of HfO₂, less this stack's.", "check_against_measurements": "This method missed its check: for six elements, differences between mean shifts were 0.32 V off, where 0.25 was allowed and predicting no change gives 0.44. That supports a large change's direction, and not its size. The other quantities are unchecked. No measured shift was compared for B. No measured shift was compared for In.", "limits": "There is no silicon channel, gate metal or fixed charge, and the layer was put at the interface by hand. The potentials have no explicit long-range electrostatics. PET-MAD's energies favour large dipoles more than r²SCAN's do, so it probably exaggerates differences between layers. The slab's free faces can set its gap. The melt's height is fixed by an assumed volume for each oxide, which the added thickness mostly repeats.", "note": "This is one small glass. Its step scatters from glass to glass by 0.6 to 1.2 V, depending on the layer, so only the mean of many is a prediction. A state's shares are as the DFT code divides it among the atoms, and another division would give other shares.", "zero_of_the_shifts": "The blank only adds HfO₂ to HfO₂, which should shift nothing, yet its vacuum step lies 0.26 ± 0.05 V from that of the stack with no layer, for an unknown cause. So the zero of these shifts is unsure by about that much, and those from the blank were mostly more negative than the measured ones. This layer's mean shift is negative from the blank and positive from the stack with no layer, so the calculation doesn't show which way it moves a threshold.", "threshold_shift_of_all_cells_V": {"mean": -0.071, "standard_error": 0.074, "cells": 126, "mean_from_the_stack_with_no_layer": 0.189}, "r2SCAN": {"vacuum_step_hafnia_less_silica_eV": -0.79, "slab_gap_eV": 3.762, "highest_filled_state_shares": {"Si": 0.0, "O": 0.95, "Hf": 0.05, "B": 0.0, "In": 0.0}, "lowest_empty_state_shares": {"Si": 0.03, "O": 0.54, "Hf": 0.04, "B": 0.02, "In": 0.38}, "threshold_shift_V": 0.393, "largest_force_left_eV_per_angstrom": 0.113, "dopants": {"B": {"effective_coordination_number": 2.9, "oxygen_bond_angstrom": 1.372, "share_of_its_oxygens_on_Si": 0.18, "share_of_its_oxygens_on_Hf": 0.73}, "In": {"effective_coordination_number": 4.69, "oxygen_bond_angstrom": 2.136, "share_of_its_oxygens_on_Si": 0.47, "share_of_its_oxygens_on_Hf": 0.53}}, "Si_O_Si_bridges": 44, "oxygens_on_one_Si": 9, "O_O_bonds": 0}, "structure_from_the_learned_potentials": {"cell_angstrom": [10.5, 10.5, 30.0], "elements": "Si O O Si Si Si Si O O Si Si O Si O O O O O O Si O O Si O O O O Si O Si O Si O O O O O O Si O O O Si O Si O Si Si O Si O Si Si O O Si O O O O O O O Si O Si O O O O O O O O O O Hf O O O O O O Hf Hf O Hf Hf Hf Hf O Hf O O Hf Hf Hf O O O O O O Hf Hf O O O O O O O Hf O O Hf O O O O O Hf O Hf O O O O O O O Hf O Hf O Hf Hf O O O Hf O Hf Hf B O O O B In In In O O B In O O O O O O B O", "tags": "11100111110010101000110110011010100010101011100001110010100110110111010111121121121111111211121121112122112111212211122121112212122112112111221111111111111111111111", "positions_angstrom": [[0.76, 0.749, 12.925], [4.787, 4.998, 10.616], [1.346, 0.485, 14.406], [3.596, 3.694, 6.713], [5.059, 10.08, 8.533], [7.512, 3.152, 12.317], [1.975, 7.411, 11.621], [10.21, 10.128, 12.413], [7.232, 7.135, 15.606], [0.988, 7.511, 14.667], [6.963, 6.134, 8.301], [6.933, 4.547, 8.591], [10.014, 9.26, 11.046], [4.485, 0.013, 5.323], [7.378, 1.588, 12.476], [4.47, 0.942, 7.837], [1.98, 0.858, 11.865], [0.477, 1.61, 7.98], [4.698, 9.013, 7.386], [1.615, 8.083, 7.172], [4.48, 5.778, 13.298], [10.249, 5.798, 9.447], [4.222, 6.594, 6.666], [6.662, 6.53, 11.936], [8.03, 3.605, 10.846], [10.227, 4.294, 7.322], [6.672, 10.283, 8.7], [4.591, 9.374, 11.478], [3.51, 2.476, 13.332], [5.058, 1.201, 6.32], [0.162, 4.363, 11.656], [3.952, 9.093, 5.922], [9.95, 10.306, 9.798], [4.401, 7.62, 5.386], [2.312, 8.982, 5.963], [0.42, 6.954, 7.1], [0.811, 8.293, 10.928], [8.428, 6.353, 7.598], [4.443, 3.575, 9.82], [5.656, 6.439, 7.409], [3.403, 8.183, 11.62], [4.059, 3.789, 8.261], [3.376, 1.697, 11.952], [3.392, 2.712, 10.685], [7.233, 3.246, 9.477], [4.502, 2.638, 5.869], [7.608, 0.792, 7.801], [0.862, 3.185, 7.797], [8.03, 2.126, 8.672], [7.168, 7.777, 10.98], [10.023, 8.087, 14.586], [0.85, 4.939, 10.289], [9.959, 5.845, 7.839], [2.048, 3.235, 6.697], [8.685, 8.313, 11.191], [10.395, 0.1, 8.234], [6.944, 7.172, 9.514], [1.39, 3.783, 9.224], [3.802, 5.15, 6.065], [4.265, 9.695, 9.859], [4.565, 0.552, 11.901], [8.996, 0.065, 7.372], [0.471, 4.401, 14.303], [5.457, 5.442, 12.048], [0.916, 9.347, 7.973], [10.228, 3.703, 13.057], [5.788, 2.663, 9.89], [6.204, 9.029, 11.238], [6.688, 1.162, 6.485], [1.995, 5.977, 10.828], [2.917, 7.122, 7.581], [6.12, 3.989, 12.601], [4.709, 8.186, 18.676], [3.697, 5.286, 19.886], [8.904, 10.197, 19.895], [6.772, 0.264, 24.677], [7.743, 3.37, 15.889], [6.415, 4.875, 15.31], [8.702, 6.04, 23.037], [7.166, 10.17, 15.338], [0.793, 4.103, 16.688], [9.966, 4.0, 22.296], [5.155, 0.698, 18.652], [5.746, 0.667, 16.66], [1.941, 5.116, 18.656], [8.383, 4.566, 17.51], [2.161, 10.494, 16.107], [8.058, 3.129, 19.07], [0.254, 2.43, 21.261], [5.299, 5.84, 23.546], [0.773, 9.041, 19.901], [5.622, 2.322, 21.79], [3.488, 7.706, 21.081], [3.612, 9.431, 23.505], [6.864, 10.314, 19.836], [10.343, 5.901, 21.647], [7.638, 7.618, 22.331], [4.027, 2.504, 20.57], [2.305, 7.0, 18.328], [6.884, 9.77, 17.807], [6.684, 4.841, 24.521], [3.562, 10.331, 20.572], [0.404, 7.541, 22.801], [5.532, 9.882, 23.486], [5.142, 6.771, 20.122], [6.536, 8.474, 20.686], [7.446, 2.706, 22.587], [6.148, 6.153, 21.758], [5.025, 6.755, 16.024], [8.261, 4.718, 20.196], [2.023, 2.503, 22.422], [3.528, 4.019, 16.0], [2.776, 0.575, 22.249], [6.097, 7.911, 23.657], [9.587, 2.589, 15.973], [8.743, 6.197, 18.869], [9.72, 2.148, 19.409], [6.417, 0.296, 21.87], [4.658, 4.127, 22.524], [7.102, 2.262, 17.392], [3.545, 6.572, 24.049], [2.951, 4.106, 21.482], [6.567, 6.349, 18.73], [2.742, 8.619, 19.354], [8.58, 9.297, 22.948], [9.924, 0.832, 22.392], [1.431, 1.105, 20.212], [8.936, 2.427, 24.626], [4.277, 9.878, 15.942], [1.872, 5.666, 22.014], [4.492, 1.318, 23.073], [0.116, 0.21, 18.772], [9.106, 7.429, 20.823], [8.214, 0.956, 23.507], [2.334, 10.224, 18.152], [10.206, 9.283, 21.677], [8.338, 4.083, 23.722], [0.147, 5.846, 19.442], [8.483, 7.772, 17.676], [6.826, 1.975, 20.109], [2.495, 7.699, 22.804], [1.49, 9.63, 22.553], [3.332, 1.367, 19.045], [6.364, 7.856, 17.423], [0.774, 4.902, 15.523], [1.079, 6.204, 15.684], [1.392, 3.806, 20.176], [0.978, 1.737, 17.203], [0.269, 2.734, 16.618], [4.668, 3.811, 14.335], [8.874, 9.03, 15.964], [4.1, 8.02, 14.655], [10.472, 2.142, 12.975], [4.966, 9.17, 13.26], [3.405, 3.041, 16.882], [6.202, 0.364, 13.556], [6.093, 2.137, 15.048], [3.021, 3.315, 18.172], [2.143, 8.499, 15.327], [0.04, 9.884, 16.934], [1.616, 7.136, 13.207], [3.666, 1.658, 16.706], [6.251, 6.218, 15.527], [8.596, 3.802, 13.412]]}, "structure_after_r2SCAN": {"cell_angstrom": [10.5, 10.5, 30.0], "elements": "Si O O Si Si Si Si O O Si Si O Si O O O O O O Si O O Si O O O O Si O Si O Si O O O O O O Si O O O Si O Si O Si Si O Si O Si Si O O Si O O O O O O O Si O Si O O O O O O O O O O Hf O O O O O O Hf Hf O Hf Hf Hf Hf O Hf O O Hf Hf Hf O O O O O O Hf Hf O O O O O O O Hf O O Hf O O O O O Hf O Hf O O O O O O O Hf O Hf O Hf Hf O O O Hf O Hf Hf B O O O B In In In O O B In O O O O O O B O", "tags": "11100111110010101000110110011010100010101011100001110010100110110111010111121121121111111211121121112122112111212211122121112212122112112111221111111111111111111111", "positions_angstrom": [[0.767, 0.686, 12.825], [4.78, 4.95, 10.62], [1.289, 0.489, 14.334], [3.596, 3.694, 6.713], [5.059, 10.08, 8.533], [7.56, 3.142, 12.284], [1.986, 7.371, 11.541], [10.225, 10.026, 12.398], [7.029, 7.1, 15.378], [0.909, 7.345, 14.55], [6.963, 6.134, 8.301], [6.933, 4.547, 8.591], [10.03, 9.211, 11.004], [4.485, 0.013, 5.323], [7.431, 1.58, 12.447], [4.47, 0.942, 7.837], [2.025, 0.708, 11.798], [0.477, 1.61, 7.98], [4.698, 9.013, 7.386], [1.615, 8.083, 7.172], [4.498, 5.743, 13.268], [10.243, 5.802, 9.441], [4.222, 6.594, 6.666], [6.689, 6.488, 11.909], [8.057, 3.62, 10.817], [10.227, 4.294, 7.322], [6.672, 10.283, 8.7], [4.598, 9.342, 11.478], [3.433, 2.469, 13.212], [5.058, 1.201, 6.32], [0.201, 4.426, 11.642], [3.952, 9.093, 5.922], [9.953, 10.299, 9.794], [4.401, 7.62, 5.386], [2.312, 8.982, 5.963], [0.42, 6.954, 7.1], [0.838, 8.267, 10.845], [8.428, 6.353, 7.598], [4.443, 3.54, 9.806], [5.656, 6.439, 7.409], [3.41, 8.14, 11.606], [4.059, 3.789, 8.261], [3.369, 1.631, 11.869], [3.374, 2.628, 10.59], [7.236, 3.247, 9.47], [4.502, 2.638, 5.869], [7.608, 0.792, 7.801], [0.862, 3.185, 7.797], [8.03, 2.126, 8.672], [7.182, 7.75, 10.972], [9.924, 7.866, 14.485], [0.865, 4.952, 10.256], [9.959, 5.845, 7.839], [2.048, 3.235, 6.697], [8.709, 8.262, 11.146], [10.395, 0.1, 8.234], [6.919, 7.178, 9.502], [1.39, 3.783, 9.224], [3.802, 5.15, 6.065], [4.286, 9.645, 9.854], [4.61, 0.544, 11.844], [8.996, 0.065, 7.372], [0.61, 4.105, 14.252], [5.489, 5.4, 12.026], [0.916, 9.347, 7.973], [10.28, 3.622, 12.966], [5.801, 2.651, 9.89], [6.23, 9.004, 11.273], [6.688, 1.162, 6.485], [2.052, 5.969, 10.712], [2.917, 7.122, 7.581], [6.159, 3.959, 12.584], [4.49, 7.957, 18.55], [3.509, 5.039, 19.783], [8.673, 9.971, 19.742], [6.561, 0.013, 24.544], [7.653, 3.205, 15.826], [6.368, 4.752, 15.239], [8.491, 5.789, 22.903], [7.106, 10.096, 15.235], [0.708, 3.949, 16.643], [9.755, 3.749, 22.162], [4.96, 0.509, 18.518], [5.614, 0.49, 16.544], [1.75, 4.881, 18.546], [8.234, 4.367, 17.426], [2.066, 10.324, 15.987], [7.853, 2.912, 18.988], [0.051, 2.177, 21.146], [5.089, 5.589, 23.413], [0.557, 8.829, 19.76], [5.403, 2.085, 21.669], [3.267, 7.467, 20.947], [3.402, 9.18, 23.371], [6.64, 10.09, 19.712], [10.129, 5.644, 21.519], [7.428, 7.367, 22.197], [3.811, 2.249, 20.454], [2.08, 6.77, 18.235], [6.68, 9.548, 17.676], [6.474, 4.59, 24.387], [3.363, 10.095, 20.438], [0.194, 7.29, 22.667], [5.321, 9.632, 23.353], [4.929, 6.534, 19.997], [6.321, 8.237, 20.551], [7.235, 2.456, 22.454], [5.92, 5.912, 21.621], [4.885, 6.561, 15.9], [8.04, 4.51, 20.103], [1.813, 2.252, 22.288], [3.397, 3.862, 15.89], [2.566, 0.324, 22.116], [5.887, 7.66, 23.523], [9.502, 2.453, 15.89], [8.537, 5.996, 18.776], [9.502, 1.926, 19.316], [6.207, 0.045, 21.736], [4.447, 3.876, 22.39], [6.975, 2.059, 17.287], [3.335, 6.321, 23.915], [2.738, 3.854, 21.36], [6.358, 6.123, 18.609], [2.539, 8.401, 19.224], [8.37, 9.046, 22.815], [9.714, 0.581, 22.258], [1.238, 0.874, 20.071], [8.726, 2.176, 24.493], [4.168, 9.671, 15.862], [1.662, 5.415, 21.881], [4.282, 1.067, 22.94], [-0.098, -0.018, 18.638], [8.893, 7.193, 20.691], [8.003, 0.705, 23.374], [2.154, 9.997, 18.012], [10.002, 9.032, 21.554], [8.128, 3.832, 23.588], [-0.059, 5.606, 19.333], [8.267, 7.522, 17.53], [6.614, 1.753, 19.996], [2.285, 7.448, 22.671], [1.28, 9.379, 22.419], [3.125, 1.159, 18.91], [6.14, 7.646, 17.315], [0.792, 4.708, 15.445], [1.031, 6.027, 15.548], [1.193, 3.556, 20.037], [0.851, 1.56, 17.153], [0.172, 2.566, 16.555], [4.618, 3.711, 14.276], [8.696, 8.783, 15.825], [4.028, 7.872, 14.499], [10.483, 2.076, 12.687], [4.892, 9.171, 13.231], [3.271, 2.864, 16.754], [6.219, 0.33, 13.457], [5.96, 2.019, 14.949], [2.91, 3.119, 18.053], [2.044, 8.365, 15.189], [-0.167, 9.704, 16.801], [1.577, 7.011, 13.096], [3.508, 1.481, 16.546], [6.133, 6.095, 15.372], [8.666, 3.768, 13.363]]}, "run_times": ["melt and quench of 2 cells with the learned potential PET-MAD, 64 runs (164 atoms): 2,041 to 6,182 s each on 4 vCPUs (AMD EPYC, Intel Xeon).", "r²SCAN relaxation, 128 runs (164 atoms): 115 to 1,090 s each on 16 vCPUs (AMD EPYC, Intel Xeon).", "HSE06 single point, 4 runs (164 atoms): 442 to 849 s each on 16 vCPUs (AMD EPYC, Intel Xeon)."]}